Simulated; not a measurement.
{"material": "amorphous SiO₂/largely crystalline HfO₂ with an oxide layer of 50% La and 50% Nb", "family": "dipole layers between amorphous silica and largely crystalline hafnia", "design": {"dopant": "La", "codopant": "Nb", "share": 50}, "added_cations_1e14_per_cm2": {"La": 3.63, "Nb": 3.63}, "method": "Learned potentials made this structure. NEP89 quenched the two films, and PET-MAD relaxed them, and then, with every mass set to 25 u, melted the middle of the stack at 5000 K, held it at 3200 K for 4.5 ps, cooled it to 1400 K in 9 ps and then to 100 K, and relaxed it. r²SCAN at 500 eV (PAW, Γ point, dipole correction) then relaxed it for up to 12 steps, towards 0.12 eV/Å. Atoms tagged 0 stayed where the potentials put them, and those tagged 2 moved as one body. The undoped stacks' and crystalline oxides' values were calculated beforehand in the DFT code, with the same PAW files. A threshold shift is the vacuum step of a blank, which is the same stack with a layer of HfO₂, less this stack's.", "check_against_measurements": "This method missed its check: for six elements, differences between mean shifts were 0.32 V off, where 0.25 was allowed and predicting no change gives 0.44. That supports a large change's direction, and not its size. The other quantities are unchecked. No measured shift was compared for Nb.", "limits": "There is no silicon channel, gate metal or fixed charge, and the layer was put at the interface by hand. The potentials have no explicit long-range electrostatics. PET-MAD's energies favour large dipoles more than r²SCAN's do, so it probably exaggerates differences between layers. The slab's free faces can set its gap. The melt's height is fixed by an assumed volume for each oxide, which the added thickness mostly repeats.", "note": "This is one small glass. Its step scatters from glass to glass by 0.6 to 1.2 V, depending on the layer, so only the mean of many is a prediction. A state's shares are as the DFT code divides it among the atoms, and another division would give other shares.", "zero_of_the_shifts": "The blank only adds HfO₂ to HfO₂, which should shift nothing, yet its vacuum step lies 0.26 ± 0.05 V from that of the stack with no layer, for an unknown cause. So the zero of these shifts is unsure by about that much, and those from the blank were mostly more negative than the measured ones.", "threshold_shift_of_all_cells_V": {"mean": -0.347, "standard_error": 0.067, "cells": 127, "mean_from_the_stack_with_no_layer": -0.077}, "r2SCAN": {"vacuum_step_hafnia_less_silica_eV": -1.159, "slab_gap_eV": 3.274, "highest_filled_state_shares": {"O": 0.95, "Si": 0.0, "Hf": 0.05, "La": 0.0, "Nb": 0.0}, "lowest_empty_state_shares": {"O": 0.33, "Si": 0.01, "Hf": 0.02, "La": 0.06, "Nb": 0.58}, "threshold_shift_V": -0.699, "largest_force_left_eV_per_angstrom": 0.087, "dopants": {"La": {"effective_coordination_number": 5.76, "oxygen_bond_angstrom": 2.418, "share_of_its_oxygens_on_Si": 0.23, "share_of_its_oxygens_on_Hf": 0.55}, "Nb": {"effective_coordination_number": 4.73, "oxygen_bond_angstrom": 1.924, "share_of_its_oxygens_on_Si": 0.2, "share_of_its_oxygens_on_Hf": 0.55}}, "Si_O_Si_bridges": 45, "oxygens_on_one_Si": 6, "O_O_bonds": 0}, "structure_from_the_learned_potentials": {"cell_angstrom": [10.5, 10.5, 30.0], "elements": "O O Si O Si O O O O O Si Si O O O O O O O Si O O Si O O O O O Si O O O O Si O Si O Si O O Si O O O Si O O O Si O Si Si Si Si Si O O O O O O O O O Si Si Si Si O Si O Si Hf O O O Hf Hf O O O O O O Hf Hf O O O O O O O O O O O O O O O Hf Hf O O Hf Hf O O Hf Hf O O O Hf O O Hf Hf Hf O Hf O O O O O Hf O O Hf Hf O Hf O O O O Hf Hf O O Hf Hf La Nb O O O O La O O O O O O Nb O O O O Nb La O Nb La O", "tags": "000100110111100000111011001101010000010101100100101111111100111110000000112212212121222121111221222222112111122221221122112121122211211112121112111111111111111111111111", "positions_angstrom": [[3.497, 2.172, 6.41], [4.709, 10.22, 8.737], [0.591, 2.062, 8.772], [7.406, 2.539, 9.396], [2.102, 1.363, 6.42], [1.678, 7.81, 5.312], [0.758, 2.122, 10.4], [2.744, 3.416, 11.472], [9.574, 1.588, 8.428], [8.711, 0.54, 10.642], [6.987, 3.993, 9.902], [9.384, 5.357, 11.55], [5.979, 3.732, 11.18], [1.025, 2.388, 5.754], [9.637, 4.157, 6.503], [4.038, 8.484, 5.964], [7.383, 0.137, 8.379], [5.687, 0.768, 6.57], [4.734, 8.128, 10.926], [3.29, 4.829, 12.04], [10.28, 6.121, 10.425], [10.448, 8.305, 9.045], [4.469, 1.019, 9.618], [8.239, 4.674, 10.644], [1.365, 6.654, 7.692], [8.922, 6.267, 8.123], [8.205, 7.738, 10.3], [2.318, 7.831, 9.967], [2.509, 8.99, 6.07], [8.519, 1.224, 13.12], [2.26, 10.498, 5.545], [2.95, 1.155, 10.016], [4.19, 7.248, 8.341], [8.236, 1.189, 9.247], [9.948, 6.637, 5.777], [6.011, 10.142, 7.711], [7.526, 5.428, 6.083], [3.81, 7.208, 9.964], [5.747, 3.474, 6.485], [4.798, 9.836, 13.044], [4.978, 2.168, 7.024], [8.764, 6.51, 12.529], [10.207, 4.335, 12.477], [4.911, 2.234, 8.667], [9.001, 5.64, 6.632], [6.717, 8.119, 12.561], [5.216, 6.1, 6.445], [1.629, 1.094, 7.968], [2.174, 1.921, 11.192], [0.963, 3.523, 8.132], [5.12, 8.315, 12.508], [9.43, 7.1, 9.414], [5.813, 3.471, 12.803], [4.537, 0.798, 12.448], [8.176, 7.911, 11.937], [3.682, 5.766, 10.762], [4.375, 7.346, 13.526], [2.884, 1.033, 12.448], [6.573, 4.87, 8.538], [2.074, 9.091, 7.623], [0.387, 0.499, 12.436], [5.273, 0.881, 11.002], [9.068, 9.166, 12.416], [5.14, 2.045, 13.232], [9.345, 0.24, 12.096], [6.244, 4.941, 6.93], [4.938, 7.596, 6.972], [1.471, 7.997, 8.618], [6.199, 8.6, 7.245], [1.042, 6.544, 6.094], [1.518, 5.007, 5.81], [0.704, 3.779, 6.529], [9.752, 9.364, 20.512], [4.429, 0.215, 21.016], [6.306, 6.643, 22.873], [9.806, 4.12, 22.683], [6.586, 4.239, 20.616], [8.056, 5.528, 23.165], [8.052, 9.407, 24.619], [6.337, 7.938, 18.484], [6.306, 4.119, 22.681], [10.148, 8.198, 18.569], [2.806, 6.643, 22.874], [8.534, 5.999, 16.688], [4.555, 5.529, 23.165], [1.054, 0.28, 23.151], [8.059, 6.968, 24.685], [7.772, 3.255, 16.73], [9.805, 1.4, 22.865], [9.649, 3.473, 15.062], [8.053, 10.384, 21.115], [6.933, 0.885, 15.377], [4.507, 5.038, 20.942], [4.553, 9.408, 24.623], [4.556, 6.968, 24.688], [10.272, 3.122, 18.435], [6.303, 9.371, 22.669], [4.554, 4.154, 24.634], [9.806, 6.646, 22.863], [4.554, 1.712, 24.68], [9.806, 9.374, 22.667], [6.306, 8.118, 24.255], [2.607, 4.042, 20.545], [5.461, 3.064, 19.385], [2.806, 9.369, 22.669], [9.613, 4.416, 16.942], [9.682, 4.071, 20.46], [1.155, 0.122, 20.789], [9.661, 0.804, 15.644], [1.054, 5.528, 23.164], [9.806, 8.116, 24.25], [1.056, 4.154, 24.636], [1.055, 1.712, 24.682], [2.853, 2.315, 19.41], [2.806, 8.117, 24.256], [2.805, 1.395, 22.863], [1.014, 8.095, 20.876], [6.48, 9.143, 20.458], [9.806, 2.862, 24.263], [6.305, 2.861, 24.261], [3.428, 10.291, 15.778], [9.94, 9.923, 17.147], [8.054, 4.154, 24.637], [5.258, 1.836, 17.278], [2.804, 4.119, 22.68], [4.596, 8.116, 20.577], [2.439, 5.299, 18.982], [4.554, 0.279, 23.149], [1.051, 6.967, 24.685], [6.305, 1.396, 22.867], [4.635, 1.233, 19.255], [0.86, 1.548, 19.239], [8.055, 1.712, 24.683], [2.87, 9.174, 20.524], [1.002, 5.381, 21.041], [9.773, 5.589, 18.902], [8.192, 8.033, 20.23], [1.054, 9.407, 24.622], [0.957, 6.711, 19.442], [8.055, 0.282, 23.15], [2.435, 7.97, 18.788], [8.072, 2.956, 20.374], [8.245, 7.219, 18.232], [2.805, 2.861, 24.259], [5.992, 9.771, 16.798], [6.055, 3.541, 17.5], [6.266, 0.014, 19.012], [4.587, 4.57, 13.075], [1.728, 2.802, 14.302], [6.662, 5.14, 18.723], [4.528, 6.515, 18.777], [7.089, 3.498, 13.788], [8.209, 8.9, 16.951], [4.915, 4.724, 16.643], [3.559, 10.116, 18.613], [3.922, 7.818, 16.641], [0.994, 8.95, 16.07], [8.152, 2.022, 14.77], [1.337, 0.39, 17.582], [2.199, 5.361, 13.159], [0.838, 2.892, 20.8], [8.143, 5.413, 21.103], [0.702, 4.252, 14.146], [3.61, 6.047, 15.106], [0.886, 5.186, 15.789], [2.627, 9.278, 17.058], [1.373, 0.496, 14.491], [9.688, 0.277, 18.982]]}, "structure_after_r2SCAN": {"cell_angstrom": [10.5, 10.5, 30.0], "elements": "O O Si O Si O O O O O Si Si O O O O O O O Si O O Si O O O O O Si O O O O Si O Si O Si O O Si O O O Si O O O Si O Si Si Si Si Si O O O O O O O O O Si Si Si Si O Si O Si Hf O O O Hf Hf O O O O O O Hf Hf O O O O O O O O O O O O O O O Hf Hf O O Hf Hf O O Hf Hf O O O Hf O O Hf Hf Hf O Hf O O O O O Hf O O Hf Hf O Hf O O O O Hf Hf O O Hf Hf La Nb O O O O La O O O O O O Nb O O O O Nb La O Nb La O", "tags": "000100110111100000111011001101010000010101100100101111111100111110000000112212212121222121111221222222112111122221221122112121122211211112121112111111111111111111111111", "positions_angstrom": [[3.497, 2.172, 6.41], [4.709, 10.22, 8.737], [0.591, 2.062, 8.772], [7.421, 2.546, 9.444], [2.102, 1.363, 6.42], [1.678, 7.81, 5.312], [0.762, 2.128, 10.392], [2.717, 3.514, 11.397], [9.574, 1.588, 8.428], [8.712, 0.505, 10.612], [6.936, 4.0, 9.896], [9.336, 5.374, 11.5], [5.84, 3.782, 11.092], [1.025, 2.388, 5.754], [9.637, 4.157, 6.503], [4.038, 8.484, 5.964], [7.383, 0.137, 8.379], [5.687, 0.768, 6.57], [4.725, 8.268, 10.869], [3.223, 4.947, 11.959], [10.255, 6.098, 10.377], [10.448, 8.305, 9.045], [4.479, 1.023, 9.615], [8.123, 4.747, 10.666], [1.365, 6.654, 7.692], [8.922, 6.267, 8.123], [8.211, 7.759, 10.304], [2.315, 7.88, 9.967], [2.509, 8.99, 6.07], [8.26, 1.304, 12.995], [2.26, 10.498, 5.545], [2.96, 1.188, 9.993], [4.19, 7.248, 8.341], [8.236, 1.189, 9.247], [9.948, 6.637, 5.777], [6.011, 10.142, 7.711], [7.526, 5.428, 6.083], [3.818, 7.291, 9.95], [5.747, 3.474, 6.485], [4.899, 9.955, 13.043], [4.978, 2.168, 7.024], [8.828, 6.551, 12.52], [10.16, 4.299, 12.351], [4.911, 2.234, 8.667], [9.001, 5.64, 6.632], [6.684, 8.067, 12.524], [5.216, 6.1, 6.445], [1.629, 1.094, 7.968], [2.202, 2.005, 11.137], [0.963, 3.523, 8.132], [5.116, 8.422, 12.451], [9.42, 7.115, 9.405], [5.709, 3.622, 12.723], [4.54, 0.901, 12.449], [8.172, 7.935, 11.943], [3.713, 5.841, 10.696], [4.25, 7.51, 13.412], [2.875, 1.134, 12.423], [6.573, 4.87, 8.538], [2.074, 9.091, 7.623], [0.239, 0.643, 12.523], [5.274, 0.937, 11.002], [8.985, 9.225, 12.455], [5.094, 2.185, 13.211], [9.23, 0.306, 12.125], [6.244, 4.941, 6.93], [4.938, 7.596, 6.972], [1.471, 7.997, 8.618], [6.199, 8.6, 7.245], [1.042, 6.544, 6.094], [1.518, 5.007, 5.81], [0.704, 3.779, 6.529], [9.51, 9.844, 20.257], [4.208, 0.742, 20.744], [6.072, 7.184, 22.595], [9.572, 4.661, 22.405], [6.385, 4.694, 20.363], [7.822, 6.069, 22.887], [7.818, 9.948, 24.341], [6.106, 8.383, 18.251], [6.072, 4.66, 22.403], [9.914, 8.6, 18.327], [2.572, 7.184, 22.596], [8.29, 6.424, 16.429], [4.321, 6.07, 22.887], [0.82, 0.822, 22.873], [7.825, 7.509, 24.407], [7.59, 3.69, 16.534], [9.571, 1.941, 22.587], [9.547, 3.731, 14.924], [7.819, 10.892, 20.823], [6.82, 1.306, 15.368], [4.273, 5.486, 20.643], [4.319, 9.949, 24.344], [4.322, 7.508, 24.41], [10.06, 3.549, 18.176], [6.069, 9.912, 22.391], [4.32, 4.695, 24.356], [9.572, 7.187, 22.585], [4.32, 2.253, 24.401], [9.572, 9.915, 22.389], [6.072, 8.659, 23.977], [2.364, 4.504, 20.27], [5.336, 3.456, 19.142], [2.572, 9.91, 22.39], [9.386, 4.854, 16.708], [9.47, 4.526, 20.208], [0.935, 0.615, 20.513], [9.515, 1.102, 15.406], [0.821, 6.069, 22.886], [9.572, 8.657, 23.972], [0.822, 4.696, 24.358], [0.821, 2.253, 24.404], [2.632, 2.814, 19.101], [2.572, 8.658, 23.978], [2.571, 1.936, 22.585], [0.775, 8.57, 20.627], [6.246, 9.645, 20.187], [9.572, 3.403, 23.985], [6.071, 3.402, 23.983], [3.332, 10.58, 15.612], [9.74, 10.242, 16.918], [7.82, 4.695, 24.359], [4.959, 2.333, 16.993], [2.57, 4.66, 22.402], [4.365, 8.621, 20.344], [2.183, 5.744, 18.705], [4.32, 0.82, 22.871], [0.817, 7.508, 24.407], [6.071, 1.936, 22.589], [4.382, 1.701, 18.95], [0.66, 1.998, 18.928], [7.821, 2.253, 24.405], [2.633, 9.664, 20.29], [0.771, 5.856, 20.778], [9.55, 6.015, 18.636], [7.958, 8.527, 19.977], [0.82, 9.948, 24.343], [0.716, 7.165, 19.198], [7.821, 0.823, 22.872], [2.217, 8.404, 18.574], [7.875, 3.415, 20.154], [7.993, 7.609, 17.994], [2.571, 3.402, 23.981], [5.762, 10.113, 16.525], [5.867, 3.957, 17.262], [5.991, 0.458, 18.699], [4.482, 4.698, 13.017], [1.755, 3.198, 14.348], [6.458, 5.603, 18.487], [4.324, 6.943, 18.596], [7.04, 3.742, 13.608], [7.996, 9.267, 16.702], [4.727, 5.171, 16.455], [3.256, 10.58, 18.411], [3.692, 8.132, 16.464], [0.828, 9.258, 15.908], [8.078, 2.278, 14.595], [1.131, 0.829, 17.238], [2.071, 5.557, 12.956], [0.621, 3.344, 20.52], [7.92, 5.9, 20.816], [0.601, 4.521, 14.022], [3.347, 6.322, 14.993], [0.655, 5.617, 15.561], [2.43, 9.602, 16.892], [1.318, 0.917, 14.488], [9.503, 0.697, 18.691]]}, "run_times": ["melt and quench of 2 cells with the learned potential PET-MAD, 64 runs (168 atoms): 2,417 to 5,120 s each on 4 vCPUs (AMD EPYC, Intel Xeon).", "r²SCAN relaxation, 127 runs (168 atoms): 125 to 1,059 s each on 16 vCPUs (AMD EPYC, Intel Xeon).", "HSE06 single point, 4 runs (168 atoms): 414 to 1,059 s each on 16 vCPUs (AMD EPYC, Intel Xeon)."]}